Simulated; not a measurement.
{"series": "SiBr2(CH3)2*, on the clean faces of conductors", "what_changes": "the face", "about": "These values are gathered from the members' own records, and the series may have further members that aren't given here. A pair of members is compared in the methods that have both. The methods disagree on it if two put it in opposite orders, each by more than any stated margin, and it's otherwise too close to tell if one is within that margin. Signs are counted likewise. A percentage is null where the mean size is within the margin. Agreement between methods doesn't show that they're right.", "quantities": [{"quantity": "the energy of SiBr2(CH3)2(g) → SiBr2(CH3)2*, in eV", "methods_and_checks": ["Plane-wave PAW DFT. rev-vdW-DF2 made the structures and vibrations, from starts that learned potentials proposed, and r²SCAN+rVV10, optB88-vdW and RPBE are single points on those structures. optB88-vdW is close kin to rev-vdW-DF2, so their agreement shows little, and RPBE has no dispersion, so it binds large fragments too weakly. A star marks what is adsorbed. Each fragment is alone in its cell on a clean face, where a film that grows is crowded and rough. Energies are electronic, with no zero-point energy unless they say so. Against 9 binding energies of H, O and small molecules on Ru, Rh and Ir, derived from measurements, the mean absolute error was 0.33 eV (29% of the mean size) in rev-vdW-DF2, 0.49 (43%) in r²SCAN+rVV10, 0.33 (29%) in optB88-vdW and 0.29 (25%) in RPBE. In rev-vdW-DF2, all of them were too strong. RPBE's error is mostly that of NH₃ and two alkanes, which it binds too weakly or not at all. In rev-vdW-DF2, 7 differences between them of over 0.2 eV (0.61 on average) were 25% off, and 100% had the right sign. So rev-vdW-DF2 missed our pass mark (0.2 eV and 25%, with differences under 50% off and 85% right in sign). Trends between faces are barely tested. No measured case had a halogen, a precursor or a large ligand, or was on Mo or a compound."], "members": [{"member": "Mo(110)", "rev-vdW-DF2": -0.95, "r²SCAN+rVV10": -1.06, "optB88-vdW": -1.01, "RPBE": 0.15}, {"member": "W(110)", "rev-vdW-DF2": -0.9, "r²SCAN+rVV10": -1.05, "optB88-vdW": -0.95, "RPBE": 0.2}], "agreement": {"margin": 0.05, "all methods but RPBE": {"on_each_member's_sign": {"agree": 2, "disagree": 0}, "on_each_pair's_order": {"agree": 0, "disagree": 0, "too_close_to_tell": 1}}, "all methods": {"on_each_member's_sign": {"agree": 0, "disagree": 2}, "on_each_pair's_order": {"agree": 0, "disagree": 0, "too_close_to_tell": 1}}, "r²SCAN+rVV10 against rev-vdW-DF2": {"on_each_member's_sign": {"agree": 2, "disagree": 0}, "on_each_pair's_order": {"agree": 0, "disagree": 0, "too_close_to_tell": 1}, "mean_difference": -0.13, "mean_absolute_difference_as_percent_of_the_mean_size": 14.1, "mean_absolute_difference_in_changes_between_members_as_percent_of_their_mean_size": null}, "optB88-vdW against rev-vdW-DF2": {"on_each_member's_sign": {"agree": 2, "disagree": 0}, "on_each_pair's_order": {"agree": 0, "disagree": 0, "too_close_to_tell": 1}, "mean_difference": -0.055, "mean_absolute_difference_as_percent_of_the_mean_size": 5.9, "mean_absolute_difference_in_changes_between_members_as_percent_of_their_mean_size": null}, "RPBE against rev-vdW-DF2": {"on_each_member's_sign": {"agree": 0, "disagree": 2}, "on_each_pair's_order": {"agree": 0, "disagree": 0, "too_close_to_tell": 1}, "mean_difference": 1.1, "mean_absolute_difference_as_percent_of_the_mean_size": 118.9, "mean_absolute_difference_in_changes_between_members_as_percent_of_their_mean_size": null}}}]}